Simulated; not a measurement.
{"formula": "NaRhO2", "space_group": "R-3m", "property": "point defect", "of": {"defect": "S on O's site"}, "method": {"name": "r²SCAN supercell at one k-point, searched from several starting structures in PBEsol, corrected for its size, and set against HSE06's band edges", "program": "VASP 6.6.1, with our DFT code for the band edges and the permittivity, and pydefect 0.10.1 for the correction"}, "notes": ["Charges from +2 to −2 were calculated, in a supercell of 80 atoms whose images lie 10.3 Å apart. There, at one mean-value k-point, away from Γ, VASP relaxed 15 defect structures with PBEsol, and then, with r²SCAN, the best at each charge that the defect held. A relaxation stops, often at its first step in the second functional, once it is predicted to gain under 4 meV more in the first or 8 meV in the second, and that gain is counted. One that runs out of steps may have up to 50 meV left. The size correction (after Kumagai and Oba) uses a static permittivity of 6.0 to 11.0 by axis.", "An electron that might trap itself beside it wasn't sought. Only the nearest neighbours are listed, so longer bonds may be left out.", "The remaining notes are on the crystal's structure and ground state.", "In our tests on compounds of Rh, Ir, Pd, Pt or Au with oxygen or a halogen, the gap in r²SCAN was typically 30 to 50% narrower than HSE06's, which may itself be too wide."], "caution": "Some of these results are doubtful; see the notes after them.", "values": {"stable_charges": null, "transition_levels": null, "formation_energy_with_fermi_level_at_valence_band_top_eV": null, "formation_energy_with_fermi_level_in_mid_gap_eV": null}, "structure": {"cell": {"a": 3.116, "c": 15.318}, "sites": [["Na", "3a", 0, 0, 0], ["Rh", "3b", 0, 0, 0.5], ["O", "6c", 0, 0, 0.2337]], "relaxed_in": "r²SCAN", "starting_structure": "a measured one from the Crystallography Open Database"}, "ground_state": {"method": "r²SCAN", "program": "our DFT code", "energy_above_hull_meV_per_atom": 0, "magnetic_order": "none"}, "notes_on_the_results": {"notes": ["The band edges are HSE06's, by our DFT code, 3.2 eV apart. Aligned by the mean electrostatic potential, HSE06's valence-band top lies 1.01 eV below r²SCAN's, and its conduction-band bottom 0.52 eV above r²SCAN's, whose gap is 1.69 eV with the supercell's settings. Unless it is said below, a deep level stays put while those edges move, so its depth changes by that edge's shift.", "The defect's levels aren't settled, since the search for a trapped hole found only one that has at most a quarter of its orbital on any one atom, and whose depth this method can't give.", "What follows is what came out all the same, and none of it is settled. The states that are counted give no level in the gap.", "At a charge of 0, it has 3 Rh at 2.20 Å and 3 Na at 2.51 Å, where O had 3 Rh at 2.07 Å and 3 Na at 2.36 Å.", "Formation energy, not settled: 2.97 eV with the Fermi level in mid-gap (2.97 eV at the valence-band top and 2.97 eV at the conduction-band bottom), under the conditions of growth that favour the defect most, with chemical potentials, counted from the elements at 0 K, of −2.98 eV for S and −2.17 eV for O, in equilibrium with elemental Rh, solid Na₆O(SO₄)₂ from the Materials Project and solid Na₂SO₄ from the Materials Project.", "These further numbers aren't settled. At a charge of +1 the search for a trapped hole found one that is bound by 0.15 eV, but only 18% of it lies on its leading atom. The distortion that traps the hole costs 0.17 eV, so that its light would peak at 2.90 eV."], "on_the_method": {"known_error": "This sort of defect wasn't checked systematically, but donors' levels deeper than 0.1 eV were 0.4 eV from measured ones on average, and anion vacancies' 0.6 eV; formation energies were 0.5 eV off for Schottky and Frenkel pairs, nearly all in halides, and a like calculation of neutral oxygen vacancies was 0.8 eV off."}}, "run_times": {"this_property": ["Our DFT code, r²SCAN single point (4 atoms, 256 k-points): 4 s on 4 vCPUs (Intel Xeon).", "Our DFT code, HSE06 single point with band energies (4 atoms, 256 k-points, bands at 3 k-points): 19 s on 16 vCPUs (Intel Xeon).", "Our DFT code, r²SCAN single point with band energies (4 atoms, 500 k-points, bands at 4 k-points): 5 s on 4 vCPUs (Intel Xeon).", "Our DFT code, r²SCAN DFPT Γ-point phonons, permittivity and Born charges with their ground state (4 atoms, 432 k-points, further k-points of its own for the field's response): 22 s on 4 vCPUs (AMD EPYC).", "pydefect, finite-size charge corrections, 15 runs: 2 to 4 s each on 4 vCPUs (AMD EPYC), summing to 45 s.", "Its runs, timed or not, include those on the perfect crystal, and any on an element, but not those behind its hull of competing phases."]}}